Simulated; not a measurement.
{"formula": "La8Ga2Sn", "space_group": "C2/m", "property": "plasma frequency and Fermi velocity", "method": {"name": "r²SCAN", "program": "The DFT code and BoltzTraP2 26.3.1", "known_error": "In our tests on 28 metals, its plasma frequencies missed the measured ones by 13% in the median and were mostly too high, most of all in the magnets Fe and FeSn, at 1.7 and 2.6 times the measured."}, "notes": ["BoltzTraP2 interpolated the bands from 4225 irreducible k-points. The sums over the Fermi surface are at 300 K, without spin–orbit coupling. The plasma frequency is Drude's, unscreened. All electrons are taken to have one mean free path λ, which isn't calculated. Correlations that make electrons heavier are left out."], "structure": {"cell": {"a": 17.955, "b": 4.939, "c": 8.305, "beta": 111.44}, "sites": [["La", "4i", 0.1119, 0, 0.4415], ["La", "4i", 0.1718, 0, 0.9282], ["La", "4i", 0.338, 0, 0.7453], ["La", "4i", 0.4459, 0, 0.2577], ["Ga", "4i", 0.2828, 0, 0.3212], ["Sn", "2a", 0, 0, 0]], "relaxed_in": "r²SCAN", "starting_structure": "a calculated one from the Alexandria database"}, "values": {"plasma_frequency_eV": 2.08, "rms_fermi_velocity_1e5_m_per_s": 2.5, "resistivity_times_mean_free_path_1e-16_ohm_m2": 30.4, "lowest_plasma_frequency_eV": 1.81, "highest_plasma_frequency_eV": 2.37, "resistivity_times_mean_free_path_along_best_axis_1e-16_ohm_m2": 23.5, "resistivity_times_mean_free_path_along_worst_axis_1e-16_ohm_m2": 39.8}, "ground_state": {"method": "r²SCAN", "program": "dft", "energy_above_hull_meV_per_atom": 46, "magnetic_order": "none"}, "notes_on_the_results": {"notes": ["The plasma frequency is 2.37 eV along b, 2.02 normal to the bc plane and 1.81 along c, with a root mean square of 2.08. On their own k-mesh, these sums have 0.83 states per eV and atom at the Fermi level.", "The resistivity times λ is 23.5 × 10⁻¹⁶ Ω m² along b, 32.1 at 7° from the normal to the bc plane and 39.8 at 7° from c, with a harmonic mean of 30.4."]}, "run_times": {"this_property": ["r²SCAN single point with band energies, 11 runs (11 atoms, 135 k-points): from 18 s (bands at 320 k-points) to 3.4 min (bands at 1,409 k-points) on 16 vCPUs, summing to 11 min.", "BoltzTraP2, band interpolation and Boltzmann transport, 4 runs (11 atoms): from 3 s (9 bands, 72 irreducible k-points) to 12 s (10 bands, 1,334 irreducible k-points) on 4 vCPUs (AMD EPYC), summing to 25 s.", "BoltzTraP2, band interpolation and Boltzmann transport (11 atoms, 10 bands, 4,225 irreducible k-points): 42 s on 32 vCPUs (Intel Xeon).", "Together these used 3.3 vCPU-hours."]}}